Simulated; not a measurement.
{"formula": "Ba2Ag2Zn", "space_group": "C2/m", "property": "Bader charges", "method": {"name": "r²SCAN, with Bader's analysis of the density", "program": "our DFT code", "known_error": "In our tests on over 100 crystals, our DFT code's and VASP's mean charges of an element differed by 0.01 e in the median, and by about 0.3 e at most, in perchlorates, where our DFT code's match a calculation with all the electrons."}, "notes": ["Sites are numbered by element in the order of the structure's list, and are given only where an element's atoms differ by 0.05 e or more.", "A Bader charge is not an oxidation state: in a salt it's usually smaller, and in an alloy it also counts how the atoms share the space.", "Our own script averages the atoms' charges, and gives any maximum of the density on a bond between two like atoms of a non-metal or metalloid to those atoms.", "Electrons between the atoms, as in an electride, count as an atom's unless the density has a maximum there."], "structure": {"cell": {"a": 12.309, "b": 4.709, "c": 12.374, "beta": 116.97}, "sites": [["Ba", "4i", 0.0919, 0, 0.3923], ["Ba", "4i", 0.3034, 0, 0.8561], ["Ag", "4i", 0.049, 0, 0.9148], ["Ag", "4i", 0.3873, 0, 0.3806], ["Zn", "4i", 0.4223, 0, 0.1749]], "relaxed_in": "r²SCAN", "starting_structure": "a calculated one from the Alexandria database"}, "values": {"mean_charges_e": {"Ba": 1.15, "Ag": -0.95, "Zn": -0.4}, "charges_of_unlike_sites_e": {"Ba1": 1.1, "Ba2": 1.2, "Ag1": -0.81, "Ag2": -1.09}, "mean_basin_volumes_Å3": {"Ba": 32.0, "Ag": 34.9, "Zn": 26.1}}, "ground_state": {"method": "r²SCAN", "program": "our DFT code", "energy_above_hull_meV_per_atom": 18, "magnetic_order": "none"}, "run_times": {"this_property": ["Our DFT code, r²SCAN single point with Bader charges (10 atoms, 384 k-points): 22 s on 16 vCPUs (AMD EPYC)."]}}